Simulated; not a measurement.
{"formula": "LiTlSrF6", "space_group": "P312", "property": "electric field gradients and quadrupole couplings", "method": {"name": "r²SCAN", "program": "dft", "known_error": "In our tests on 74 crystals, 83 quadrupole couplings of various elements lay typically 10% from the measured ones, and within 25% four times in five, though small ones can be far off."}, "notes": ["The gradients are for atoms at rest. Vzz is the tensor's principal value of largest size. A coupling is the size of eQVzz/h, for the isotope's tabulated quadrupole moment Q (Stone, IAEA, INDC(NDS)-0833, 2021).", "Spin–orbit coupling is left out, which can move the gradients at and beside Tl. In our tests it moved some heavy elements' by next to nothing, and Bi's in Bi₂Se₃ by over half.", "We haven't compared a gradient at Tl with measurement, so the known error doesn't cover it.", "The remaining notes are on the crystal's structure and ground state.", "The gap of a halide in r²SCAN is typically 25 to 35% too narrow, by our tests."], "structure": {"cell": {"a": 5.441, "c": 5.299}, "sites": [["Li", "1a", 0, 0, 0], ["Tl", "1c", "1/3", "2/3", 0], ["Sr", "1f", "2/3", "1/3", 0.5], ["F", "6l", 0.0145, 0.3168, 0.7798]], "relaxed_in": "r²SCAN", "starting_structure": "a calculated one from the Alexandria database"}, "values": {"sites": {"Li": {"Vzz_1e21_V_per_m2": -0.062, "asymmetry": 0.0, "Vzz_axis": "along c", "isotope": "7Li", "quadrupole_coupling_size_MHz": 0.06, "highest_NQR_line_MHz": 0.03}, "Tl": {"Vzz_1e21_V_per_m2": 7.04, "asymmetry": 0.0}, "Sr": {"Vzz_1e21_V_per_m2": -2.43, "asymmetry": 0.0, "isotope": "87Sr", "quadrupole_coupling_size_MHz": 17.9, "highest_NQR_line_MHz": 2.98}, "F": {"Vzz_1e21_V_per_m2": 8.71, "asymmetry": 0.3}}}, "ground_state": {"method": "r²SCAN", "program": "dft", "energy_above_hull_meV_per_atom": 60, "magnetic_order": "none"}, "run_times": {"this_property": ["r²SCAN single point with electric field gradients (9 atoms, 7×7×7 k-mesh): 16 s on 4 vCPUs (Intel Xeon)."]}}